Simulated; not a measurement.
{"formula": "AgCuGaF6", "space_group": "C2/c", "property": "altermagnetism and spin splitting", "method": {"name": "r²SCAN+U (U = 3 eV on Cu)", "program": "dft", "known_error": "Its classing of a given order agreed with a second analysis for all 137 antiferromagnets in our tests, so it is as sure as the calculated order and structure."}, "notes": ["These values belong to the calculated collinear order, which may well not be the real one, and another order would have others.", "The remaining notes are on the crystal's structure and ground state.", "In our tests on five chlorides and bromides, the gap in r²SCAN with a U was up to 1.5 eV too narrow. We have tested no fluoride, whose gap may be several eV too narrow.", "r²SCAN+U can choose the wrong magnetic order, or give one to a crystal that really has none.", "Where Cu is beyond divalent, the gap and the moments can be false: r²SCAN with a U gave both to LaCuO₃, whose films are paramagnetic metals (Wang et al., arXiv:2504.07369, 2025).", "With a U, an order of the d orbitals can distort a crystal far more than it really does."], "caution": "The crystal's structure or ground state is in some doubt; see the notes after the results.", "values": {"is_altermagnet": false, "largest_spin_moment_within_a_sphere_μB": 0.81}, "structure": {"cell": {"a": 5.145, "b": 9.208, "c": 10.294, "beta": 90.77}, "sites": [["Ag", "4a", 0, 0, 0], ["Cu", "4e", 0, 0.3303, 0.25], ["Ga", "4e", 0, 0.6633, 0.25], ["F", "8f", 0.1371, 0.4872, 0.6482], ["F", "8f", 0.1838, 0.1886, 0.653], ["F", "8f", 0.2052, 0.181, 0.1409]], "relaxed_in": "r²SCAN+U (U = 3 eV on Cu)", "starting_structure": "a calculated one from the Alexandria database"}, "ground_state": {"method": "r²SCAN+U", "program": "dft", "energy_above_hull_meV_per_atom": 30, "magnetic_order": "antiferromagnetic", "kind_of_order_is_decided_in_this_method": false}, "notes_on_the_results": {"notes": ["In the calculated order, spins are parallel out to 5.27 Å, and opposed in all of the Cu–Cu pairs at 5.91 Å and in all at 5.97 Å. The real crystal's pattern can be another.", "It isn't an altermagnet, since an inversion takes one spin's atoms to the other's, which makes the two spins' bands the same at every k-point. None of the orders that were searched is one.", "The remaining notes are on the crystal's structure and ground state.", "The crystal's relaxation began in space group P-31c with 18 atoms in the primitive cell, and didn't keep that symmetry.", "The magnetic order is undecided, since the lowest states are too close to rank with confidence.", "The gap depends on the order: in r²SCAN+U and on the same k-points, another state, with a net moment of 1.0 μB per formula unit, has a gap that is 0.07 eV narrower."]}}